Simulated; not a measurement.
{"reaction": "ZnH(NEtMe) → Zn(NEtMe) + H", "what": "Loss of H from (ethylmethylamido)hydridozinc as a radical, in the gas", "ligands": {"NEtMe": "ethylmethylamido"}, "about": "Each species is calculated as one uncharged molecule in vacuum, in its lowest form found, whatever its form in a real solid, liquid or vapour. Molecules are chosen to fill series, and some have never been made.", "series": ["Loss of X from Zn(NEtMe)X as a radical, in the gas", "Loss of H from ZnHZ as a radical, in the gas"], "method": {"program": "The DFT code, in Gaussian basis sets, with all electrons and scalar relativity (X2C).", "structures": "Shapes, conformers and spins were searched with the learned potential OrbMol-v2. The lowest few of each spin were then relaxed in PBE0-D3(BJ), which also gave the harmonic vibrations. That used x2c-TZVPPall on C and H, and the energies' basis on other atoms.", "energies": "Single points on those structures, each with a search for lower electronic states, in x2c-TZVPPall (quadruple zeta from K on) with added diffuse functions, and with no counterpoise correction. Open shells are unrestricted, and so is a singlet where that lowers it. Each species has the spin that is lowest in ωB97M-V, which is the main method. ωB97M(2) is a double hybrid.", "CCSD(T)": "On restricted Hartree–Fock orbitals, in x2c-TZVPPall, plus MP2's change on going to x2c-QZVPPall with added diffuse functions. Hf to Hg instead have cc-pwCVTZ-PP and cc-pwCVQZ-PP, with core potentials. The valence is correlated, with any shells just under it, and the rest is frozen. It isn't extrapolated to a complete basis.", "thermal_terms": "An ideal gas at 1 bar, of rigid rotors with PBE0-D3(BJ)'s unscaled harmonic vibrations. The entropy of modes under about 100 cm⁻¹ is damped by Grimme's formula. Only one conformer counts, so entropies and free energies of floppy molecules are rough. All the methods share these terms, and the spin–orbit shift.", "charges_and_bond_orders": "Intrinsic charges and spin populations come from the DFT code's own form of intrinsic atomic orbitals, and bond orders are Wiberg–Mayer indices in similar orbitals.", "spin_orbit_coupling": "Only degenerate radicals' first-order lowering is counted, from their PBE0 orbitals, or for a free atom from the DFT code's built-in PBE atom."}, "check_against_measurements": "On 36 measured main-group bond enthalpies (nearly all to H, halogens or alkyls, and none of them to Ga or In), ωB97M-V is off by a mean of 10 kJ/mol (3.1%), and passes the marks that were set beforehand. Its changes between like molecules are 18% off, and 40 of the 40 clear ones have the right sign. The other methods' mean errors are PBE0-D3(BJ) 4.7% on 39, r²SCAN-D4 5.4% on 39, ωB97M(2) 3.3%, CCSD(T) 3.3% on 38. Cases that the two ωB97M functionals were probably fitted to don't count for those.", "check_of_the_search": "Of 139 random reactions that were searched again, with 2.5 times the effort and other random starts, 0 of 263 species and 2 of 32 saddles came out over 4 kJ/mol lower. The largest fall in a barrier was 41 kJ/mol (13%). The reaction enthalpies moved by a mean of 0.1 kJ/mol (0.04%). That leaves out 1 whose repeat hadn't ended.", "products_less_reactants": {"enthalpy_at_298_K_kJ_per_mol": {"ωB97M-V": 347.4, "PBE0-D3(BJ)": 328.0, "r²SCAN-D4": 333.6, "ωB97M(2)": 346.0, "CCSD(T)": 351.2}, "agreement": "The 5 values agree on its sign. They span 23 kJ/mol, or 7% of ωB97M-V's.", "its_parts_kJ_per_mol": {"ωB97M-V electronic energy": 361.8, "spin–orbit shift": 0.0, "PBE0-D3(BJ) zero-point energy": -19.5, "heating to 298 K": 5.0}, "PBE0-D3(BJ)_entropy_at_298_K_J_per_mol_K": 120, "ωB97M-V_Gibbs_energy_at_1_bar_kJ_per_mol": {"298 K": 312, "500 K": 287, "700 K": 261}, "D3(BJ)_dispersion's_part_of_PBE0's_value_kJ_per_mol": 1.4}, "the_broken_bond_in_PBE0-D3(BJ)": {"ligand": "H", "distances_Å": {"Zn–H": 1.503}, "bond_order": 0.64, "relaxed_force_constant_N_per_m": 238, "ligand's_intrinsic_charge_e": -0.46, "ligand's_Bader_charge_e": -0.33, "electronic_energy_to_part_the_unrelaxed_fragments_kJ_per_mol": 346, "their_relaxation_afterwards_kJ_per_mol": {"the rest": -4, "the ligand": 0}}, "ceilings_on_the_rate": {"method": "A rough ceiling, as no path was searched: the equilibrium constant, times the rate at which the two products would rejoin if every collision of hard spheres 5 Å across did so, and at most kT/h. A barrier to rejoining, a change of spin or the need to line up makes the real rate lower, perhaps by powers of ten. It's the forward rate alone, in the high-pressure limit, so a small molecule at a reactor's pressure can be far slower, and a surface far faster. The rates aren't checked against measurements, and an error of 10 kJ/mol changes one 8-fold at 300 °C. The methods share their entropies, whose error can be tenfold too, and isn't in the spread.", "200 °C": {"log10_of_the_rate_per_s": {"ωB97M-V": -21.4, "PBE0-D3(BJ)": -19.3, "r²SCAN-D4": -19.9, "ωB97M(2)": -21.3, "CCSD(T)": -21.9}, "spread_across_methods_in_powers_of_ten": 2.6, "in_ωB97M-V": {"set_by": "the products' parting", "ΔH_kJ_per_mol": 349, "log10_of_the_prefactor_of_exp(−ΔH/RT)_per_s": 17.1}}, "300 °C": {"log10_of_the_rate_per_s": {"ωB97M-V": -14.7, "PBE0-D3(BJ)": -13.0, "r²SCAN-D4": -13.5, "ωB97M(2)": -14.6, "CCSD(T)": -15.1}, "spread_across_methods_in_powers_of_ten": 2.1, "in_ωB97M-V": {"set_by": "the products' parting", "ΔH_kJ_per_mol": 350, "log10_of_the_prefactor_of_exp(−ΔH/RT)_per_s": 17.1}}, "400 °C": {"log10_of_the_rate_per_s": {"ωB97M-V": -10.0, "PBE0-D3(BJ)": -8.5, "r²SCAN-D4": -9.0, "ωB97M(2)": -9.9, "CCSD(T)": -10.3}, "spread_across_methods_in_powers_of_ten": 1.8, "in_ωB97M-V": {"set_by": "the products' parting", "ΔH_kJ_per_mol": 350, "log10_of_the_prefactor_of_exp(−ΔH/RT)_per_s": 17.1}}}, "species": [{"species": "ZnH(NEtMe)", "name": "(ethylmethylamido)hydridozinc", "formula": "C3H9NZn", "spin": "singlet", "starts_relaxed": {"by the learned potential": 32, "by DFT, until clearly higher": 1}, "in_PBE0-D3(BJ)": {"bonds_to_the_centre": [{"ligand": "H", "count": 1, "distances_Å": {"Zn–H": 1.503}, "bond_order": 0.64, "relaxed_force_constant_N_per_m": 238, "ligand's_intrinsic_charge_e": -0.46}, {"ligand": "NEtMe", "count": 1, "distances_Å": {"Zn–N": 1.807}, "bond_order": 0.44, "relaxed_force_constant_N_per_m": 344, "ligand's_intrinsic_charge_e": -0.71}], "angles_degrees": {"H–Zn–N": [178]}, "centre's_charge_e": {"intrinsic": 1.17, "Bader": 0.87}, "dipole_moment_D": 0.52, "highest_filled_level_eV": -5.71, "orbital_gap_eV": 5.33, "zero_point_energy_kJ_per_mol": 304.7, "entropy_at_298_K_J_per_mol_K": 356, "strongest_harmonic_infrared_bands_[cm⁻¹,km/mol]": [[517, 66], [1217, 72], [2016, 118], [2939, 81], [2953, 242]], "atoms_Å": "Zn 0.000 0.000 0.000; H 1.494 -0.161 0.048; C -1.665 1.950 1.570; C -2.549 1.107 0.676; N -1.798 0.155 -0.093; C -2.625 -0.654 -0.947; H -1.118 1.324 2.282; H -2.250 2.667 2.146; H -0.938 2.517 0.979; H -3.301 0.591 1.298; H -3.124 1.772 0.009; H -3.188 -0.046 -1.673; H -2.028 -1.368 -1.519; H -3.366 -1.234 -0.375"}}, {"species": "Zn(NEtMe)", "name": "(ethylmethylamido)zinc", "formula": "C3H8NZn", "spin": "doublet", "⟨S²⟩_in_ωB97M-V": 0.756, "starts_relaxed": {"by the learned potential": 24, "by DFT, until clearly higher": 3}, "in_PBE0-D3(BJ)": {"bonds_to_the_centre": [{"ligand": "NEtMe", "count": 1, "distances_Å": {"Zn–N": 1.896}, "bond_order": 0.55, "relaxed_force_constant_N_per_m": 128, "ligand's_intrinsic_charge_e": -0.65}], "centre's_charge_e": {"intrinsic": 0.65, "Bader": 0.46}, "centre's_intrinsic_spin_population": 0.64, "dipole_moment_D": 0.45, "highest_filled_level_eV": -5.47, "orbital_gap_eV": 2.9, "zero_point_energy_kJ_per_mol": 285.2, "entropy_at_298_K_J_per_mol_K": 361, "strongest_harmonic_infrared_bands_[cm⁻¹,km/mol]": [[2932, 114], [2950, 114], [2961, 77], [2997, 48], [3098, 33]], "atoms_Å": "Zn 0.000 0.000 0.000; C -2.528 -1.767 -0.338; C -2.243 -0.918 -1.558; N -1.402 0.213 -1.259; C -1.121 1.004 -2.431; H -1.613 -2.231 0.046; H -2.964 -1.163 0.460; H -3.224 -2.574 -0.575; H -3.198 -0.538 -1.957; H -1.822 -1.551 -2.358; H -0.458 1.838 -2.190; H -2.052 1.435 -2.827; H -0.659 0.435 -3.254"}}, {"species": "H", "name": "hydrogen atom", "formula": "H", "smiles": "[H]", "spin": "doublet", "⟨S²⟩_in_ωB97M-V": 0.75}], "run_times": ["search over shapes, conformers and spins, with the learned potential OrbMol-v2, 2 runs (13 to 14 atoms): 39 to 59 s each on 4 vCPUs (AMD EPYC).", "PBE0-D3(BJ) relaxations and vibrations, in the DFT code, 3 runs (1 to 14 atoms): 4 to 238 s each on 4 vCPUs (AMD EPYC, Intel Xeon).", "single points in four functionals, with PBE0's charges and bond orders, in the DFT code, 3 runs (1 to 14 atoms): 7 to 127 s each on 4 vCPUs (AMD EPYC, Intel Xeon).", "CCSD(T) in a triple-zeta basis, and MP2 in a quadruple-zeta one, in the DFT code, 2 runs (13 to 14 atoms): 65 to 487 s each on 16 vCPUs (AMD EPYC).", "CCSD(T) in a triple-zeta basis, and MP2 in a quadruple-zeta one, in the DFT code (1 atoms): 2 s on 4 vCPUs (AMD EPYC).", "PBE0-D3(BJ) single points of the two unrelaxed fragments, in the DFT code (13 atoms): 11 s on 4 vCPUs (AMD EPYC)."]}